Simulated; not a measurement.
{"formula": "Cd3BeSe4", "space_group": "P-43m", "property": "point defect", "of": {"defect": "V on Cd's site"}, "method": {"name": "r²SCAN+rVV10 supercell at one k-point, searched from several starting structures in PBEsol, corrected for its size, and set against HSE06's band edges", "program": "VASP 6.6.1, with our DFT code for the band edges and the permittivity, and pydefect 0.10.1 for the correction", "known_error": "Twenty-nine levels of Ti to Cu, nearly all in tetrahedral semiconductors, were 0.2 eV from measured ones on average, but both in gaps of over 3.5 eV were 0.8 too high; formation energies were 0.5 eV off for Schottky and Frenkel pairs, nearly all in halides, and a like calculation of neutral oxygen vacancies was 0.8 eV off."}, "notes": ["Charges from +3 to −3 were calculated, in a supercell of 48 atoms whose images lie 10.1 Å apart. There, at one mean-value k-point, away from Γ, VASP relaxed 39 defect structures with PBEsol, and then, with r²SCAN+rVV10, the best at each charge that the defect held. A relaxation stops, often at its first step in the second functional, once it is predicted to gain under 4 meV more in the first or 8 meV in the second, and that gain is counted. One that runs out of steps may have up to 50 meV left. The size correction (after Kumagai and Oba) uses a static permittivity of 9.6.", "The remaining notes are on the crystal's structure and ground state.", "The gap in r²SCAN+rVV10 is typically 20 to 30% too narrow, by our tests."], "caution": "Some of these results are doubtful; see the notes after them.", "structure": {"cell": {"a": 5.855}, "sites": [["Cd", "3c", 0, 0.5, 0.5], ["Be", "1a", 0, 0, 0], ["Se", "4e", 0.2238, 0.2238, 0.2238]], "relaxed_in": "r²SCAN+rVV10", "starting_structure": "a calculated one from the Alexandria database"}, "values": {"host_band_gap_eV": 2.12, "stable_charges": [2, 1, 0], "transition_levels": [{"charges": "+2/+1", "above_valence_band_eV": 0.08, "below_conduction_band_eV": 2.04}, {"charges": "+1/0", "above_valence_band_eV": 1.38, "below_conduction_band_eV": 0.74}], "formation_energy_with_fermi_level_at_valence_band_top_eV": {"+3": 0.12, "+2": -0.35, "+1": -0.27, "0": 1.11, "-1": 4.02}, "formation_energy_with_fermi_level_in_mid_gap_eV": 0.79, "growth_for_these_energies": {"favours_the_defect": "most", "chemical_potentials_from_elements_at_0_K_eV": {"V": -0.68, "Cd": 0.0}, "in_equilibrium_with": ["the phases into which the crystal would decompose, in its place", "solid CdSe from the Materials Project", "solid VSe from the Materials Project"]}, "unpaired_electrons": {"+2": 1, "+1": 2, "0": 3}, "capture_of_a_carrier": {"charge_before": 0, "captures": "hole", "zero_phonon_line_eV": 1.38, "relaxation_energy_eV": 0.45, "mean_phonon_energy_meV": 26, "huang_rhys_factor": 17.2, "classical_barrier_to_nonradiative_capture_eV": 0.48, "emission_peak_if_radiative_eV": 0.93, "emission_width_at_300_K_eV": 0.37}}, "ground_state": {"method": "r²SCAN+rVV10", "program": "our DFT code", "energy_above_hull_meV_per_atom": 37, "magnetic_order": "none"}, "notes_on_the_results": {"notes": ["Aligned by the mean electrostatic potential, HSE06's valence-band top lies 0.27 eV below r²SCAN+rVV10's, and its conduction-band bottom 0.22 eV above r²SCAN+rVV10's, whose gap is 1.63 eV with the supercell's settings. Unless it is said below, a deep level stays put while those edges move, so its depth changes by that edge's shift.", "At a charge of +2, with one unpaired electron and 78% of the atoms' spin on one V, it has 4 Se at 2.39 Å, where Cd had 4 Se at 2.64 Å. At a charge of +1, with two unpaired electrons and 91% of the atoms' spin on one V, it has 4 Se at 2.45 Å, where Cd had 4 Se at 2.64 Å. At a charge of 0, with three unpaired electrons and 94% of the atoms' spin on one V, it has 4 Se at 2.53 to 2.57 Å, where Cd had 4 Se at 2.64 Å.", "These energies put the crystal 37 meV per atom above its competing phases of other formulas, so it is taken as level with them, which narrows the chemical potentials' range or fixes them.", "At a charge of 0 the defect can capture a hole from the valence-band top, which frees 1.38 eV. The atoms then move, by 4.1 amu^½ Å in mass-weighted distance, and give 0.45 eV to phonons, so the emission peaks at 0.93 eV. Of that relaxation, 0.11 eV is the correction for the cell's size, mostly for the ions' polarisation beyond it. The motion and its forces are only those within the cell. By the forces that set off that motion, the phonons' mean energy is 26 meV, and so the Huang–Rhys factor is 17. That makes the band 0.26 eV wide at half its height in the cold, and 0.37 eV at 300 K. The two states' parabolas cross 0.48 eV up, which is the classical barrier to capture without light. Any error in HSE06's gap passes into these energies. Stiff modes rule the phonons' mean energy, so the Huang–Rhys factor is a lower bound. This isn't the light of a transition within V's own d or f shells, which wasn't calculated. In our tests in GaN, this method's emission peaks were 0.15 to 0.9 eV too low.", "Where V has a partly filled d or f shell, its levels are less sure, since r²SCAN misplaces such a shell. That near the valence-band top, and at so high a charge, (+2/+1) may not lie in the gap at all, given the error of the correction for the cell's size.", "With the Fermi level at the valence-band top, the formation energy is 7.09 eV at a charge of −2 and 12.08 eV at −3. By these runs those charges are never stable, and in a larger cell the defect may not keep them.", "With the Fermi level less than 0.27 eV above the valence-band top its energy is below zero, so it would form until it had pushed the Fermi level back.", "At a charge of +3, where it isn't stable, the last carriers may be the band's own, which only so small a cell holds near the defect. The level (+2/+1) lies inside r²SCAN's own valence band, and would leave the gap if it moved with that edge to HSE06's. Only the nearest neighbours are listed, so longer bonds may be left out."]}, "run_times": {"this_property": ["Our DFT code, r²SCAN single point, 2 runs (8 atoms): 6 s (54 k-points) and 11 s (256 k-points) on 4 vCPUs (AMD EPYC).", "Our DFT code, r²SCAN single point with band energies, 2 runs (8 atoms, 54 k-points): 7 s (bands at 6 k-points) and 8 s (bands at 19 k-points) on 4 vCPUs (AMD EPYC).", "Our DFT code, HSE06 single point with band energies (8 atoms, 54 k-points, bands at 1 k-point): 24 s on 16 vCPUs (AMD EPYC).", "Our DFT code, r²SCAN single point with band energies (8 atoms, 5×5×5 k-mesh, bands at 4 k-points): 7 s on 4 vCPUs (AMD EPYC).", "Our DFT code, r²SCAN DFPT Γ-point phonons, permittivity and Born charges with their ground state (8 atoms, 5×5×5 k-mesh, further k-points of its own for the field's response): 39 s on 16 vCPUs (AMD EPYC).", "pydefect, finite-size charge corrections, 44 runs: 1 to 3 s each on 4 vCPUs (AMD EPYC), summing to 91 s.", "Its runs, timed or not, include those on the perfect crystal, and any on an element, but not those behind its hull of competing phases."]}}